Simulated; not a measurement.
{"formula": "Cd3Se2S", "space_group": "Cc", "property": "lattice thermal conductivity", "of": {"temperature_K": 300}, "method": {"name": "the phonons' Boltzmann equation with three-phonon, four-phonon and isotope scattering, and wave-like tunnelling between branches, on forces from r²SCAN+rVV10", "program": "The DFT code, phono3py 4.13 and FourPhonon 1.3, with our own scripts for the force constants", "known_error": "In our test of r²SCAN near 300 K on 44 crystals that are bonded in three dimensions, it lay typically 13% above single crystals' measured values and 50% above polycrystals', and one in ten was off by a factor of 2."}, "notes": ["Se and S are ordered here on sites with like surroundings, over which a real sample may mix them at random. The conductivity is the ordered model's. Scattering by disorder is left out, so the disordered alloy's may be several times lower, above all where it mixes unlike masses.", "The conductivity is a mean over directions, for the perfect lattice as it is at 0 K, whether or not that survives to this temperature.", "The force constants were fitted to the forces in 142 randomly displaced supercells, with Born charges found by perturbation theory with r²SCAN.", "The strongest bonds set the cubic forces' share, which says little of a loosely held atom.", "The carriers' medians are weighted by the heat that each mode carries, and that of the free path needn't be the product of the other two. These medians follow whichever modes still carry the heat, so more scattering can raise them.", "Branches are counted from the lowest at each wavevector.", "The phonons' mesh has 810 wavevectors, and a listed mode's share of the heat is that of all its equivalent wavevectors together. The modes nearest Γ also stand for the longer waves that the mesh misses, so their shares, and those of the lowest frequencies, depend on the mesh. The four-phonon rates are sampled at random, so the lifetime and share of a mode that is scattered mostly that way can be far off.", "Tunnelling between branches is in the conductivity, and is left out of the shares of the heat and of the medians.", "The grains' walls are taken to scatter every phonon. The values by axis within one grain have the bulk crystal's tunnelling.", "This cell is nearly made up of copies of a smaller one, whose branches it folds together, so tunnelling's share isn't settled. In our test, on structures that a learned potential relaxed and with its forces, practically pure MgO, Si and AlN in cells of 16 to 64 atoms got 11 to 25% less conductivity than in their own cells, and up to 22% of it counted as tunnelling, against under 1%.", "An element's sites are numbered in the order in which the structure lists them.", "Wavevectors q are in the reciprocal axes of the conventional cell.", "The remaining notes are on the crystal's structure and ground state.", "The gap in r²SCAN+rVV10 is typically 20 to 30% too narrow, by our tests."], "caution": "Some of these results are doubtful; see the notes after them.", "structure": {"cell": {"a": 7.366, "b": 12.766, "c": 7.362, "beta": 109.42}, "sites": [["Cd", "4a", 0, 0.0779, 0], ["Cd", "4a", 0.0025, 0.2439, 0.5121], ["Cd", "4a", 0.0154, 0.4163, 0.0131], ["Se", "4a", 0.3802, 0.084, 0.1332], ["Se", "4a", 0.3814, 0.2524, 0.6327], ["S", "4a", 0.3809, 0.4185, 0.1338]], "relaxed_in": "r²SCAN+rVV10", "starting_structure": "a calculated one from the Alexandria database"}, "values": {"conductivity_W_per_m_K": 5.1, "conductivity_by_axis_W_per_m_K": {"a": 5.4, "b": 4.8, "c": 5.2}, "principal_conductivities_W_per_m_K": [4.8, 5.1, 5.5], "isotopically_pure_conductivity_W_per_m_K": 5.2, "conductivity_in_100_nm_grains_W_per_m_K": 2.3, "conductivity_by_axis_within_one_100_nm_grain_W_per_m_K": {"a": 2.4, "b": 2.2, "c": 2.4}, "frequency_below_which_heat_is_carried_in_100_nm_grains_cm-1": {"50%": 32, "90%": 92}, "percent_of_heat_by_the_lowest_three_branches_in_100_nm_grains": 62, "lattice_thermal_diffusivity_mm2_per_s": 3.5, "isochoric_heat_capacity_MJ_per_m3_K": 1.45, "heat_carriers": {"median_free_path_nm": 160, "median_speed_km_per_s": 1.8, "median_lifetime_ps": 85, "percent_of_heat_capacity_that_carries_half_the_heat": 0.55}, "frequency_below_which_heat_is_carried_cm-1": {"50%": 26, "90%": 54}, "percent_of_heat_by_frequency_cm-1": {"0 to 20": 20, "20 to 30": 46, "30 to 40": 18, "40 to 50": 5, "50 to 60": 2, "60 to 70": 2, "70 to 80": 1, "80 to 90": 1, "over 90": 5}, "percent_of_heat_by_branch": {"1": 23, "2": 32, "3": 27, "4": 2, "5": 2, "6": 1, "7 to 36": 14}, "modes_that_carry_the_most_heat": [{"branch": 3, "at": "q = (1/9, 0, 0)", "equivalent_wavevectors": 2, "frequency_cm-1": 22, "speed_km_per_s": 4.1, "lifetime_ps": 260, "percent_of_heat": 5.0}, {"branch": 3, "at": "q = (1/9, 1/5, 0)", "equivalent_wavevectors": 4, "frequency_cm-1": 28, "speed_km_per_s": 3.7, "lifetime_ps": 160, "percent_of_heat": 4.3}, {"branch": 3, "at": "q = (0, 0, 1/9)", "equivalent_wavevectors": 2, "frequency_cm-1": 22, "speed_km_per_s": 4.1, "lifetime_ps": 190, "percent_of_heat": 3.5}, {"branch": 3, "at": "q = (0, 1/5, 0)", "equivalent_wavevectors": 2, "frequency_cm-1": 20, "speed_km_per_s": 3.8, "lifetime_ps": 200, "percent_of_heat": 3.3}, {"branch": 3, "at": "q = (1/9, 0, −1/9)", "equivalent_wavevectors": 2, "frequency_cm-1": 22, "speed_km_per_s": 3.5, "lifetime_ps": 190, "percent_of_heat": 2.7}, {"branch": 3, "at": "q = (0, 1/5, 1/9)", "equivalent_wavevectors": 4, "frequency_cm-1": 27, "speed_km_per_s": 3.6, "lifetime_ps": 100, "percent_of_heat": 2.6}, {"branch": 3, "at": "q = (1/9, 1/5, −1/9)", "equivalent_wavevectors": 4, "frequency_cm-1": 32, "speed_km_per_s": 3.9, "lifetime_ps": 86, "percent_of_heat": 2.5}, {"branch": 2, "at": "q = (1/9, 1/5, 0)", "equivalent_wavevectors": 4, "frequency_cm-1": 15, "speed_km_per_s": 2.2, "lifetime_ps": 200, "percent_of_heat": 1.9}], "heat_capacity_weighted_anharmonic_linewidth_percent_of_frequency": 2.3, "cubic_forces_at_classical_thermal_displacements_percent_of_harmonic": 24, "four_phonon_percent_of_heat_carrying_phonons_scattering": 39, "tunnelling_percent_of_conductivity": null}, "ground_state": {"method": "r²SCAN+rVV10", "program": "dft", "energy_above_hull_meV_per_atom": 3, "magnetic_order": "none"}, "notes_on_the_results": {"notes": ["The direction of the lowest principal value lies along b.", "The conductivity would be 95% higher without four-phonon scattering, and unchanged in the relaxation-time approximation. The rise without four-phonon scattering is more than those collisions' share suggests, partly since it rests on modes with little other scattering, which are sampled coarsely.", "Our own correction for the longest sound waves, which phono3py's mesh samples poorly, gives 14% of the conductivity.", "Tunnelling isn't calculated again for the mean values without four-phonon scattering, with one isotope of each element and in grains, but is held at 0.16 W/(m K).", "By the fitted force constants, the lowest optical mode at Γ is 33 cm⁻¹, moving the atoms mostly along b, with 70% of its kinetic energy on Cd (25% on Cd3 and 23% on Cd2) and 26% on Se (14% on Se2 and 13% on Se1); and the lowest mode of the waves that double the cell, at q = (0, 0, 1/2), is 27 cm⁻¹, moving the atoms mostly along a, with 68% of its kinetic energy on Cd (24% on Cd2 and 22% on Cd1) and 27% on Se (14% on Se1 and 13% on Se2). Under 40 cm⁻¹ the fit can be off by tens of cm⁻¹, and can hide a weak instability.", "A separate calculation of its harmonic spectrum, by frozen waves, found no imaginary mode at its own wavevectors."]}, "run_times": {"this_property": ["Drawing of randomly displaced supercells: 1 s on 4 vCPUs (Intel Xeon).", "r²SCAN+rVV10 single point, 146 runs: from 11 s (36 atoms, 6 k-points) to 59 s (60 atoms, 2×2×2 k-mesh) on 16 vCPUs (AMD EPYC), summing to 69 min.", "r²SCAN DFPT permittivity and Born charges with their ground state (12 atoms, 80 k-points, 6×6×6 k-mesh for the density and further k-points of its own for the field's response): 3.9 min on 16 vCPUs (AMD EPYC).", "phono3py and FourPhonon, phonon Boltzmann transport with three-phonon scattering and randomly sampled four-phonon processes, after a fit of force constants to given forces (12 atoms, 810 three-phonon q-points): 7.6 min on 16 vCPUs (AMD EPYC).", "Together these used 21 vCPU-hours."]}}